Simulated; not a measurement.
{"formula": "Li3Sr3Ni4N4", "space_group": "Immm", "property": "relaxed structure and formation energy", "method": {"name": "r²SCAN", "program": "dft", "known_error": "On magnetic metals in our tests, it missed measured formation enthalpies by 0.08 eV per atom and volumes by 2% on average. Its competing phases and elements may have used any of our builds. Put on one zero, their energies agreed within 0.13 meV per atom in nine of ten, but about one magnetic run in fifty ended in another state."}, "notes": ["A learned potential took the relaxation's first steps, and DFT finished it. No distortion of lower symmetry was looked for, except any that an order of spins or orbitals brings, so the crystal may be unstable against one.", "In our tests the cohesive energies of 22 transition metals missed by 0.4 eV per atom on average, and a compound carries its elements' errors in proportion.", "The states at the Fermi level are averaged over about 0.1 eV.", "A label such as Li1 counts that element's sites, in the structure's order.", "Our list of phases has no other structure of this formula, so none was compared."], "caution": "Some of these results are doubtful; see the notes after them.", "values": {"formation_energy_eV_per_atom": -0.57, "energy_above_hull_meV_per_atom": 0, "cohesive_energy_eV_per_atom": 3.99, "band_gap_eV": 0.0, "states_at_fermi_level_per_eV_per_atom": 0.42, "unenhanced_sommerfeld_coefficient_mJ_per_K2_per_mol_of_atoms": 0.99, "density_g_per_cm3": 4.08, "volume_Å3_per_atom": 16.71, "magnetic_order": "antiferromagnetic", "kind_of_order_is_decided_in_this_method": false, "net_moment_μB_per_formula_unit": 0.0, "dimensions_of_bonding": 3, "is_polar": false, "nearest_neighbours_Å": {"Ni–N": 1.75, "Li–N": 2.0, "Sr–N": 2.63}, "neighbours": {"Li1 and Li2": "2 N at 2.00 to 2.01 Å (176 to 180° apart) and 4 Ni at 2.65 to 2.66 Å", "Sr1": "4 N at 2.79 Å and 8 Ni at 3.32 Å", "Sr2": "3 N (2 at 2.63 and 1 at 2.70 Å) and 6 Ni (4 at 3.13 and 2 at 3.22 Å) [distorted SrN₃ trigonal plane]", "Ni": "2 N at 1.75 Å (178° apart), 3 Li (1 at 2.65 and 2 at 2.66 Å) and 5 Sr (2 at 3.13, 1 at 3.22 and 2 at 3.32 Å)", "N1": "2 Ni at 1.75 Å (180° apart), 3 Li (1 at 2.00 and 2 at 2.01 Å) and 1 Sr at 2.70 Å [NNi₂Li₃Sr octahedron]", "N2": "2 Ni at 1.75 Å (177° apart) and 4 Sr (2 at 2.63 and 2 at 2.79 Å) [NNi₂Sr₄ octahedron, angles 84 to 100°]"}, "shortest_distances_of_other_pairs_Å": {"Li–Li": 2.79, "Li–Sr": 3.42, "Ni–Ni": 3.49, "Sr–Sr": 3.64}, "lowest_mixture_of_other_formulas": [{"formula": "SrNiN", "space_group": "Pnma", "share_of_atoms": 0.643, "formation_energy_eV_per_atom": -0.651, "structure_is_from": "the Materials Project"}, {"formula": "Li3N", "space_group": "P6/mmm", "share_of_atoms": 0.286, "formation_energy_eV_per_atom": -0.446, "structure_is_from": "the Materials Project"}, {"formula": "Ni", "share_of_atoms": 0.071}], "energy_above_that_mixture_meV_per_atom": -23}, "structure": {"cell": {"a": 4.014, "b": 6.988, "c": 16.68}, "sites": [["Li", "2a", 0, 0, 0], ["Li", "4j", 0.5, 0, 0.1159], ["Sr", "2c", 0.5, 0.5, 0], ["Sr", "4i", 0, 0, 0.2817], ["Ni", "8l", 0, 0.2502, 0.1196], ["N", "4i", 0, 0, 0.12], ["N", "4j", 0.5, 0, 0.3836]], "relaxed_in": "r²SCAN", "before_relaxation": {"source": "a calculated one from the Materials Project", "space_group": "Immm", "cell": {"a": 4.053, "b": 7.06, "c": 16.805}, "sites": [["Li", "2a", 0, 0, 0], ["Li", "4j", 0.5, 0, 0.1159], ["Sr", "2c", 0.5, 0.5, 0], ["Sr", "4i", 0, 0, 0.2819], ["Ni", "8l", 0, 0.25, 0.1197], ["N", "4i", 0, 0, 0.1205], ["N", "4j", 0.5, 0, 0.3836]]}}, "notes_on_the_results": {"notes": ["The hull is built from a list of measured and predicted phases of these elements, in the same method. Most of those were relaxed by a learned potential and then loosely by DFT, which in a few left the potential's cell as it was. Where a further search of such a phase's structure and magnetic order ended lower and lowers the hull, that result counts.", "Through its 4 N, Sr1 shares edges with 4 Sr, and corners with 4 Sr (Sr–N–Sr 176°). Through its 3 N, Sr2 shares an edge with 1 Sr, and corners with 4 Sr (Sr–N–Sr 100 to 176°). That count leaves out Li and Ni.", "The formation energy is relative to bcc Li, fcc Sr (ferromagnetic in r²SCAN, unlike the real metal; the moments lower that metal by about 8 meV per Sr atom), ferromagnetic fcc Ni and N₂ molecules.", "The relaxed crystal is itself among the listed phases, one from the Materials Project, and the Materials Project or the COD lists a sample in its space group.", "The magnetic order is undecided, since the lowest states are too close to rank with confidence. DFT often gives a metal weak moments that the real one lacks, so this one's may not be real."]}, "run_times": {"relaxation_and_ground_state": ["r²SCAN single point, 2 runs (14 atoms): 14 s (200 k-points, light settings) and 17 s (48 k-points, spin-polarised) on 4 vCPUs (AMD EPYC).", "r²SCAN single point, 22 runs (spin-polarised): from 8 s (14 atoms, 200 k-points, light settings) to 49 s (28 atoms, 216 k-points) on 16 vCPUs (AMD EPYC), summing to 8.6 min.", "r²SCAN relaxation, 3 runs (spin-polarised): from 21 s (14 atoms, 200 k-points, 5 steps) to 31 s (28 atoms, 90 k-points, 4 steps) on 16 vCPUs (AMD EPYC), summing to 83 s.", "r²SCAN relaxation, 2 runs (28 atoms, spin-polarised, 4 steps): 31 s (90 k-points) and 2.0 min (216 k-points) on 16 vCPUs (AMD EPYC).", "r²SCAN single point (28 atoms, 216 k-points, spin-polarised): 44 s on 16 vCPUs (AMD EPYC).", "r²SCAN single point with band energies (28 atoms, 216 k-points, bands at 145 k-points, spin-polarised): 1.8 min on 16 vCPUs (AMD EPYC).", "Together these used 4.1 vCPU-hours."]}}